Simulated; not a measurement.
{"formula": "Cs2CdBr2F2", "space_group": "I4/mmm", "property": "relaxed structure and formation energy", "method": {"name": "r²SCAN+rVV10", "program": "dft"}, "notes": ["A learned potential took the relaxation's first steps, and DFT finished it. No distortion of lower symmetry was looked for, except any that an order of spins or orbitals brings, so the crystal may be unstable against one.", "The hull is built from a list of measured and predicted phases of these elements, in the same method. Most of those were relaxed by a learned potential and then loosely by DFT, which in a few left the potential's cell as it was.", "The formation energy is relative to bcc Cs, hcp Cd, solid Br₂ and F₂ molecules.", "Our list of phases has no other structure of this formula, so none was compared.", "The gap of a halide in r²SCAN+rVV10 is typically 25 to 35% too narrow, by our tests."], "structure": {"cell": {"a": 4.827, "c": 16.473}, "sites": [["Cs", "4e", 0, 0, 0.3817], ["Cd", "2a", 0, 0, 0], ["Br", "4e", 0, 0, 0.1612], ["F", "4c", 0, 0.5, 0]], "relaxed_in": "r²SCAN+rVV10", "before_relaxation": {"source": "a calculated one, made by putting other elements into a structure from the Materials Project or the Crystallography Open Database and relaxing it with the learned potential PET-OMat", "space_group": "I4/mmm", "cell": {"a": 4.959, "c": 17.255}, "sites": [["Cs", "4e", 0, 0, 0.3822], ["Cd", "2a", 0, 0, 0], ["Br", "4e", 0, 0, 0.155], ["F", "4c", 0, 0.5, 0]]}}, "values": {"formation_energy_eV_per_atom": -2.231, "energy_above_hull_meV_per_atom": 36, "cohesive_energy_eV_per_atom": 3.32, "band_gap_eV": 3.77, "gap_is_direct": false, "least_direct_gap_eV": 3.82, "density_g_per_cm3": 4.98, "volume_Å3_per_atom": 27.42, "magnetic_order": "none", "dimensions_of_bonding": 3, "is_polar": false, "nearest_neighbours_Å": {"Cd–F": 2.41, "Cd–Br": 2.66, "Cs–F": 3.1}, "neighbours": {"Cs": "4 F at 3.10 Å and 5 Br (4 at 3.49 and 1 at 3.63 Å)", "Cd": "4 F at 2.41 Å and 2 Br at 2.66 Å [CdF₄Br₂ octahedron, uneven bonds]", "Br": "1 Cd at 2.66 Å and 5 Cs (4 at 3.49 and 1 at 3.63 Å)", "F": "2 Cd at 2.41 Å (180° apart) and 4 Cs at 3.10 Å"}, "shortest_distances_of_other_pairs_Å": {"Cs–Cs": 3.9, "Cs–Cd": 3.93}, "lowest_mixture_of_other_formulas": [{"formula": "CsCdF3", "space_group": "Pm-3m", "share_of_atoms": 0.476, "formation_energy_eV_per_atom": -2.777, "structure_is_from": "the Materials Project"}, {"formula": "CsBr", "space_group": "Pm-3m", "share_of_atoms": 0.286, "formation_energy_eV_per_atom": -2.06, "structure_is_from": "the Materials Project"}, {"formula": "CsCdBr3", "space_group": "P6_3/mmc", "share_of_atoms": 0.238, "formation_energy_eV_per_atom": -1.498, "structure_is_from": "the Materials Project"}], "energy_above_that_mixture_meV_per_atom": 36}, "notes_on_the_results": {"notes": ["Through its 2 Br and 4 F, Cd shares corners with 4 Cd (Cd–F–Cd 180°). That count leaves out Cs.", "No moments survive from a start with parallel spins.", "The band gap is indirect, from the zone-boundary point k = (0.5, 0.5, 0) to Γ. The least direct gap lies at Γ. Here k is in the reciprocal axes of the conventional cell."], "on_the_method": {"known_error": "On compounds with a large volume per atom in our tests, it missed measured formation enthalpies by 0.06 eV per atom and volumes by 1.7% on average. Its competing phases and elements may have used any of our builds. Put on one zero, their energies agreed within 0.13 meV per atom in nine of ten, but about one magnetic run in fifty ended in another state."}}, "run_times": {"relaxation_and_ground_state": ["The learned potential PET-MAD, first guess at the structure, which DFT may not use (7 atoms): 10 s on 4 vCPUs (AMD EPYC).", "r²SCAN+rVV10 single point, 2 runs (7 atoms): 7 s (243 k-points) and 13 s (75 k-points, spin-polarised) on 4 vCPUs (Intel Xeon).", "r²SCAN+rVV10 relaxation (7 atoms, 75 k-points, 5 steps): 19 s on 4 vCPUs (Intel Xeon).", "r²SCAN+rVV10 single point with band energies, 2 runs (7 atoms, 75 k-points): 10 s (bands at 18 k-points) and 14 s (bands at 39 k-points) on 4 vCPUs (Intel Xeon).", "Together these used 4.9 vCPU-minutes."]}}